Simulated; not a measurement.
{"formula": "Ba4As", "space_group": "Cm", "property": "Bader charges", "method": {"name": "r²SCAN+rVV10, with Bader's analysis of the density", "program": "our DFT code", "known_error": "In our tests on over 100 crystals, our DFT code's and VASP's mean charges of an element differed by 0.01 e in the median, and by about 0.3 e at most, in perchlorates, where our DFT code's match a calculation with all the electrons."}, "notes": ["Sites are numbered by element in the order of the structure's list, and are given only where an element's atoms differ by 0.05 e or more.", "A Bader charge is not an oxidation state: in a salt it's usually smaller, and in an alloy it also counts how the atoms share the space.", "Our own script averages the atoms' charges, and gives any maximum of the density on a bond between two like atoms of a non-metal or metalloid to those atoms.", "Electrons between the atoms, as in an electride, count as an atom's unless the density has a maximum there.", "The remaining notes are on the crystal's structure and ground state.", "The crystal's structure is within 0.1 Å of space group C2/m."], "caution": "The crystal's structure or ground state is in some doubt; see the notes after the results.", "structure": {"cell": {"a": 15.514, "b": 4.198, "c": 9.669, "beta": 127.54}, "sites": [["Ba", "2a", 0, 0, 0], ["Ba", "2a", 0.0562, 0, 0.5895], ["Ba", "2a", 0.2408, 0, 0.4749], ["Ba", "2a", 0.8154, 0, 0.1119], ["As", "2a", 0.5282, 0, 0.2951]], "relaxed_in": "r²SCAN+rVV10", "starting_structure": "a calculated one from the Alexandria database"}, "values": {"mean_charges_e": {"Ba": 0.52, "As": -1.96}, "charges_of_unlike_sites_e": {"Ba1": 0.4, "Ba2": 0.51, "Ba3": 0.58, "Ba4": 0.6}, "mean_basin_volumes_Å3": {"Ba": 50.6, "As": 43.8}, "electrons_outside_the_atoms_per_formula_unit": 0.12}, "ground_state": {"method": "r²SCAN+rVV10", "program": "our DFT code", "energy_above_hull_meV_per_atom": 50, "magnetic_order": "ferromagnetic", "kind_of_order_is_decided_in_this_method": false}, "notes_on_the_results": {"notes": ["The density has maxima away from the nuclei, whose 0.12 electrons per formula unit belong to no atom.", "The remaining notes are on the crystal's structure and ground state.", "The crystal's relaxation moved far from the starting structure.", "The crystal's relaxation began in space group I4/m with 5 atoms in the primitive cell, and didn't keep that symmetry.", "DFT often gives a metal weak moments that the real one lacks, so this one's may not be real."]}, "run_times": {"this_property": ["Our DFT code, r²SCAN+rVV10 single point with Bader charges (5 atoms, 375 k-points, spin-polarised): 4.8 min on 16 vCPUs (AMD EPYC)."]}}